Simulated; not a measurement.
{"formula": "Cs13Nb2In6As10", "space_group": "P-1", "property": "band gap", "method": {"name": "HSE06, without phonons or spin–orbit coupling", "program": "dft", "known_error": "We have no test on such magnets, and in our tests on 44 magnetic insulators of 3d metals HSE06 missed the measured gap by 0.7 eV on average."}, "notes": ["The least direct gap is taken within one spin.", "HSE06's band edges were sought on its k-mesh, at points where the ground state's bands lie at or near their edges, and where its own levels pointed to a narrower gap. So a place that symmetry doesn't fix is usually taken from those bands, and is only rough.", "HSE06 with spin–orbit coupling isn't set up here for magnets.", "Spin–orbit coupling, which is left out, may change this gap.", "Coordinates of k are in the reciprocal axes of the conventional cell.", "The remaining notes are on the crystal's structure and ground state.", "r²SCAN+rVV10 can choose the wrong magnetic order, or give one to a crystal that really has none."], "caution": "The crystal's structure or ground state is in some doubt; see the notes after the results.", "values": {"band_gap_eV": 0.43, "gap_type": "between opposite spins", "valence_top_at": "near k = (0.17, 0.25, 0.03)", "conduction_bottom_at": "zone-boundary point k = (0, 0, 0.5)", "least_direct_gap_eV": 0.7, "least_direct_gap_at": "near k = (0.2, 0.07, 0.23)", "band_gap_with_spin_orbit_eV": null}, "structure": {"cell": {"a": 9.609, "b": 9.543, "c": 13.946, "alpha": 84.17, "beta": 81.87, "gamma": 65.58}, "sites": [["Cs", "1a", 0, 0, 0], ["Cs", "2i", 0.0081, 0.6287, 0.6419], ["Cs", "2i", 0.1949, 0.5749, 0.9152], ["Cs", "2i", 0.2363, 0.1875, 0.5875], ["Cs", "2i", 0.3456, 0.0788, 0.8845], ["Cs", "2i", 0.4099, 0.3503, 0.1683], ["Cs", "2i", 0.4229, 0.7298, 0.5742], ["Nb", "2i", 0.129, 0.7601, 0.2262], ["In", "2i", 0.1204, 0.9491, 0.4134], ["In", "2i", 0.2269, 0.0666, 0.1715], ["In", "2i", 0.4798, 0.6957, 0.2935], ["As", "2i", 0.0053, 0.6285, 0.1587], ["As", "2i", 0.0492, 0.9605, 0.7448], ["As", "2i", 0.2224, 0.6335, 0.3859], ["As", "2i", 0.3788, 0.0157, 0.3409], ["As", "2i", 0.3584, 0.7568, 0.1113]], "relaxed_in": "r²SCAN+rVV10", "starting_structure": "a measured one from the Crystallography Open Database"}, "ground_state": {"method": "r²SCAN+rVV10", "program": "dft", "energy_above_hull_meV_per_atom": 14, "band_gap_eV": 0.28, "magnetic_order": "ferromagnetic", "kind_of_order_is_decided_in_this_method": false}, "notes_on_the_results": {"notes": ["The valence top is in the majority spin, and the conduction bottom in the other.", "At their nearest, the two edges' k-points lie 0.28 Å⁻¹ apart.", "The remaining notes are on the crystal's structure and ground state.", "The magnetic order is undecided, since a rougher run with opposed spins, which are slight within the atomic spheres, ended near or below parallel spins and wasn't followed up."]}, "run_times": {"this_property": ["HSE06 single point with band energies, 3 runs (31 atoms, 4 k-points, spin-polarised): from 2.5 min (bands at 9 k-points) to 4.1 min (bands at 14 k-points) on 32 vCPUs (AMD EPYC), summing to 10 min."]}}